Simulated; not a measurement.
{"material": "amorphous Al₀.₅Y₀.₅O₁.₀₉N₀.₂₇ on GaN", "family": "amorphous insulators on GaN and silicon carbide", "design": {"channel": "GaN", "host": "Y", "guest": "Al", "share": 0.5, "nitrogen": 0.2}, "what": "one periodic stack of amorphous Al₀.₅Y₀.₅O₁.₀₉N₀.₂₇ and GaN(0001), with two interfaces", "formula": "Al25Ga120Y25H18N136O60", "method": "Quenched from the melt with the learned potential PET-MAD, and partly relaxed in r²SCAN with the channel's inner planes held. The barriers use this stack's line-up, HSE06 edges for the channel, and dielectric-dependent PBE0 edges for the vibrating glass. The channel is two mirrored halves, whose backs are capped with hydrogen and face each other across a gap.", "check_against_measurements": {"summary": "Barriers for holes were compared with 18 photoemission values from three groups, mostly of simple oxides on GaN. A change of insulator within one group's values was 0.63 eV off, against 1.03 eV for predicting no change, but among the metal oxides alone it was hardly better than predicting no change. Barriers for electrons failed the same check (1.6 eV off, no better than no change), and oxynitrides, the interface's own dipole and the other properties are unchecked.", "properties": {"barrier for holes": {"bar": "missed, with an error in a change of 0.63 eV, where 0.5 was allowed and predicting no change gives 1.03", "least_change_taken_as_resolved": "0.65 eV"}}, "failed": {"barrier for electrons": "an error in a change of 1.63 eV, against a bar of 0.50 and 1.60 for predicting no change"}}, "known_limit": "Against 12 measured cases on GaN and SiC, ten of this method's conduction edges were within about 0.8 eV, as often high as low. MgO's was about 3 eV too low, and that of an oxide of Al and Ti 1.5 eV too high. So a change in the barrier for electrons between insulators was no better than predicting none.", "caveats": ["By our own rule, a cell is partly crystallised if its cations' strongest Bragg peak is over half a perfect crystal's. Glassy ones have 0.15 to 0.4 of it, and some lie between.", "The hybrid's gaps of these glasses can miss those of real films by about 2 eV either way. Silica's is 9.9 eV against a measured 8.9 (Afanas'ev and Stesmans, 2000), and MgO's barriers on GaN are 2.3 eV for holes and 0.1 for electrons, against a measured 1.2 and 2.8 (Supardan and colleagues, 2019)."], "against_photoemission": "This very pair wasn't compared. In the check's Al₂O₃ on GaN, the insulator's conduction edge over the channel's valence edge is 0.13 eV above the median of 3 series of measurements (whose values span 0.8 eV), and the barrier for holes is within 0.1 eV of the median of 2 series of measurements (whose values span 0.8 eV). In the check's Al₀.₆₄Ti₀.₃₆O₁.₆₈ on GaN, the insulator's conduction edge over the channel's valence edge is 1.55 eV above one group's measured value, and the barrier for holes is 0.66 eV above one group's measured value. Nitrogen moves the valence edge, and this design may miss by another amount.", "quench_ps": 13.8, "partly_crystallised": false, "strongest_bragg_peak_of_the_cations": 0.218, "barriers_ev": {"electrons": 2.002, "holes": -0.259}, "r2scan_gap_at_one_k_point_ev": 0.285, "largest_force_left_ev_angstrom": 0.138, "structure_from_learned_potential": {"lattice_angstrom": [[9.567, 5.524, 0.0], [-9.567, 5.524, 0.0], [0.0, 0.0, 47.181]], "sites_fractional": [["Ga", 0.9966, 0.4989, 0.5961], ["Ga", 0.1621, 0.8346, 0.5936], ["Ga", 0.9927, 0.9953, 0.5966], ["Ga", 0.1598, 0.3315, 0.5957], ["Ga", 0.3287, 0.6678, 0.5939], ["Ga", 0.3285, 0.1666, 0.5932], ["Ga", 0.4902, 0.4999, 0.596], ["Ga", 0.6593, 0.8379, 0.5963], ["Ga", 0.4971, 0.0051, 0.5942], ["Ga", 0.6634, 0.3348, 0.5916], ["Ga", 0.8256, 0.6638, 0.5945], ["Ga", 0.8288, 0.1668, 0.594], ["N", 0.1599, 0.6652, 0.5812], ["N", 0.3301, 0.0019, 0.5801], ["N", 0.1591, 0.1611, 0.5814], ["N", 0.3257, 0.4996, 0.5809], ["N", 0.4961, 0.8365, 0.5809], ["N", 0.4959, 0.3365, 0.5807], ["N", 0.6592, 0.6685, 0.583], ["N", 0.8289, 0.9985, 0.5815], ["N", 0.6647, 0.1682, 0.5801], ["N", 0.8316, 0.5018, 0.5808], ["N", 0.9923, 0.8309, 0.5819], ["N", 0.9948, 0.3335, 0.5813], ["Ga", 0.1656, 0.6659, 0.5398], ["Ga", 0.3334, 0.0004, 0.5392], ["Ga", 0.1652, 0.1657, 0.5399], ["Ga", 0.3322, 0.4997, 0.5398], ["Ga", 0.5, 0.8338, 0.5397], ["Ga", 0.499, 0.3341, 0.5393], ["Ga", 0.665, 0.6669, 0.5404], ["Ga", 0.8331, 0.9995, 0.54], ["Ga", 0.6667, 0.1663, 0.539], ["Ga", 0.8342, 0.5007, 0.5394], ["Ga", 0.999, 0.8336, 0.5399], ["Ga", 0.9998, 0.3337, 0.5399], ["N", 0.0, 0.5, 0.5261], ["N", 0.1667, 0.8333, 0.5261], ["N", 0.0, 0.0, 0.5261], ["N", 0.1667, 0.3333, 0.5261], ["N", 0.3333, 0.6667, 0.5261], ["N", 0.3333, 0.1667, 0.5261], ["N", 0.5, 0.5, 0.5261], ["N", 0.6667, 0.8333, 0.5261], ["N", 0.5, 0.0, 0.5261], ["N", 0.6667, 0.3333, 0.5261], ["N", 0.8333, 0.6667, 0.5261], ["N", 0.8333, 0.1667, 0.5261], ["Ga", 0.0, 0.5, 0.4846], ["Ga", 0.1667, 0.8333, 0.4846], ["Ga", 0.0, 0.0, 0.4846], ["Ga", 0.1667, 0.3333, 0.4846], ["Ga", 0.3333, 0.6667, 0.4846], ["Ga", 0.3333, 0.1667, 0.4846], ["Ga", 0.5, 0.5, 0.4846], ["Ga", 0.6667, 0.8333, 0.4846], ["Ga", 0.5, 0.0, 0.4846], ["Ga", 0.6667, 0.3333, 0.4846], ["Ga", 0.8333, 0.6667, 0.4846], ["Ga", 0.8333, 0.1667, 0.4846], ["N", 0.1667, 0.6667, 0.471], ["N", 0.3333, 1.0, 0.471], ["N", 0.1667, 0.1667, 0.471], ["N", 0.3333, 0.5, 0.471], ["N", 0.5, 0.8333, 0.471], ["N", 0.5, 0.3333, 0.471], ["N", 0.6667, 0.6667, 0.471], ["N", 0.8333, 1.0, 0.471], ["N", 0.6667, 0.1667, 0.471], ["N", 0.8333, 0.5, 0.471], ["N", 0.0, 0.8333, 0.471], ["N", 1.0, 0.3333, 0.471], ["Ga", 0.1667, 0.6667, 0.4295], ["Ga", 0.3333, 1.0, 0.4295], ["Ga", 0.1667, 0.1667, 0.4295], ["Ga", 0.3333, 0.5, 0.4295], ["Ga", 0.5, 0.8333, 0.4295], ["Ga", 0.5, 0.3333, 0.4295], ["Ga", 0.6667, 0.6667, 0.4295], ["Ga", 0.8333, 1.0, 0.4295], ["Ga", 0.6667, 0.1667, 0.4295], ["Ga", 0.8333, 0.5, 0.4295], ["Ga", 0.0, 0.8333, 0.4295], ["Ga", 1.0, 0.3333, 0.4295], ["N", 0.0, 0.5, 0.416], ["N", 0.1667, 0.8333, 0.416], ["N", 0.0, 0.0, 0.416], ["N", 0.1667, 0.3333, 0.416], ["N", 0.3333, 0.6667, 0.416], ["N", 0.3333, 0.1667, 0.416], ["N", 0.5, 0.5, 0.416], ["N", 0.6667, 0.8333, 0.416], ["N", 0.5, 0.0, 0.416], ["N", 0.6667, 0.3333, 0.416], ["N", 0.8333, 0.6667, 0.416], ["N", 0.8333, 0.1667, 0.416], ["Ga", 0.0, 0.5, 0.3745], ["Ga", 0.1667, 0.8333, 0.3745], ["Ga", 0.0, 0.0, 0.3745], ["Ga", 0.1667, 0.3333, 0.3745], ["Ga", 0.3333, 0.6667, 0.3745], ["Ga", 0.3333, 0.1667, 0.3745], ["Ga", 0.5, 0.5, 0.3745], ["Ga", 0.6667, 0.8333, 0.3745], ["Ga", 0.5, 0.0, 0.3745], ["Ga", 0.6667, 0.3333, 0.3745], ["Ga", 0.8333, 0.6667, 0.3745], ["Ga", 0.8333, 0.1667, 0.3745], ["N", 0.1667, 0.6667, 0.3609], ["N", 0.3333, 1.0, 0.3609], ["N", 0.1667, 0.1667, 0.3609], ["N", 0.3333, 0.5, 0.3609], ["N", 0.5, 0.8333, 0.3609], ["N", 0.5, 0.3333, 0.3609], ["N", 0.6667, 0.6667, 0.3609], ["N", 0.8333, 1.0, 0.3609], ["N", 0.6667, 0.1667, 0.3609], ["N", 0.8333, 0.5, 0.3609], ["N", 0.0, 0.8333, 0.3609], ["N", 1.0, 0.3333, 0.3609], ["H", 0.3333, 1.0, 0.3393], ["H", 0.1667, 0.1667, 0.3393], ["H", 0.3333, 0.5, 0.3393], ["H", 0.5, 0.8333, 0.3393], ["H", 0.6667, 0.6667, 0.3393], ["H", 0.6667, 0.1667, 0.3393], ["H", 0.8333, 0.5, 0.3393], ["H", 0.0, 0.8333, 0.3393], ["H", 1.0, 0.3333, 0.3393], ["Ga", 0.0004, 0.5008, 0.0076], ["Ga", 0.1672, 0.8303, 0.9982], ["Ga", 0.0013, 0.9957, 0.9988], ["Ga", 0.1702, 0.3328, 0.0072], ["Ga", 0.3377, 0.6706, 0.0001], ["Ga", 0.3418, 0.1645, 0.9975], ["Ga", 0.5058, 0.4954, 0.9969], ["Ga", 0.6711, 0.8357, 0.9992], ["Ga", 0.4999, 0.9951, 0.0076], ["Ga", 0.6642, 0.328, 0.9985], ["Ga", 0.835, 0.6644, 0.9998], ["Ga", 0.8322, 0.161, 0.9998], ["N", 0.1692, 0.6655, 0.0141], ["N", 0.3316, 0.994, 0.0139], ["N", 0.1699, 0.1644, 0.0126], ["N", 0.3382, 0.5015, 0.0125], ["N", 0.5042, 0.8314, 0.0156], ["N", 0.5027, 0.332, 0.0141], ["N", 0.6681, 0.6661, 0.0128], ["N", 0.8383, 0.0007, 0.0137], ["N", 0.668, 0.1641, 0.014], ["N", 0.8316, 0.4952, 0.0144], ["N", 0.0022, 0.8306, 0.0133], ["N", 0.0005, 0.3316, 0.0136], ["Ga", 0.1689, 0.6692, 0.0559], ["Ga", 0.3315, 0.9997, 0.0555], ["Ga", 0.167, 0.1637, 0.0552], ["Ga", 0.3369, 0.5022, 0.0552], ["Ga", 0.5015, 0.8322, 0.0564], ["Ga", 0.5, 0.3334, 0.0546], ["Ga", 0.6665, 0.6663, 0.0542], ["Ga", 0.8338, 0.999, 0.0548], ["Ga", 0.668, 0.1683, 0.0558], ["Ga", 0.8306, 0.4996, 0.0559], ["Ga", 1.0, 0.8327, 0.0546], ["Ga", 0.9987, 0.3318, 0.0567], ["N", 0.0, 0.5, 0.0686], ["N", 0.1667, 0.8333, 0.0686], ["N", 0.0, 0.0, 0.0686], ["N", 0.1667, 0.3333, 0.0686], ["N", 0.3333, 0.6667, 0.0686], ["N", 0.3333, 0.1667, 0.0686], ["N", 0.5, 0.5, 0.0686], ["N", 0.6667, 0.8333, 0.0686], ["N", 0.5, 0.0, 0.0686], ["N", 0.6667, 0.3333, 0.0686], ["N", 0.8333, 0.6667, 0.0686], ["N", 0.8333, 0.1667, 0.0686], ["Ga", 0.0, 0.5, 0.1101], ["Ga", 0.1667, 0.8333, 0.1101], ["Ga", 0.0, 0.0, 0.1101], ["Ga", 0.1667, 0.3333, 0.1101], ["Ga", 0.3333, 0.6667, 0.1101], ["Ga", 0.3333, 0.1667, 0.1101], ["Ga", 0.5, 0.5, 0.1101], ["Ga", 0.6667, 0.8333, 0.1101], ["Ga", 0.5, 0.0, 0.1101], ["Ga", 0.6667, 0.3333, 0.1101], ["Ga", 0.8333, 0.6667, 0.1101], ["Ga", 0.8333, 0.1667, 0.1101], ["N", 0.1667, 0.6667, 0.1237], ["N", 0.3333, 1.0, 0.1237], ["N", 0.1667, 0.1667, 0.1237], ["N", 0.3333, 0.5, 0.1237], ["N", 0.5, 0.8333, 0.1237], ["N", 0.5, 0.3333, 0.1237], ["N", 0.6667, 0.6667, 0.1237], ["N", 0.8333, 1.0, 0.1237], ["N", 0.6667, 0.1667, 0.1237], ["N", 0.8333, 0.5, 0.1237], ["N", 0.0, 0.8333, 0.1237], ["N", 1.0, 0.3333, 0.1237], ["Ga", 0.1667, 0.6667, 0.1651], ["Ga", 0.3333, 1.0, 0.1651], ["Ga", 0.1667, 0.1667, 0.1651], ["Ga", 0.3333, 0.5, 0.1651], ["Ga", 0.5, 0.8333, 0.1651], ["Ga", 0.5, 0.3333, 0.1651], ["Ga", 0.6667, 0.6667, 0.1651], ["Ga", 0.8333, 1.0, 0.1651], ["Ga", 0.6667, 0.1667, 0.1651], ["Ga", 0.8333, 0.5, 0.1651], ["Ga", 0.0, 0.8333, 0.1651], ["Ga", 1.0, 0.3333, 0.1651], ["N", 0.0, 0.5, 0.1787], ["N", 0.1667, 0.8333, 0.1787], ["N", 0.0, 0.0, 0.1787], ["N", 0.1667, 0.3333, 0.1787], ["N", 0.3333, 0.6667, 0.1787], ["N", 0.3333, 0.1667, 0.1787], ["N", 0.5, 0.5, 0.1787], ["N", 0.6667, 0.8333, 0.1787], ["N", 0.5, 0.0, 0.1787], ["N", 0.6667, 0.3333, 0.1787], ["N", 0.8333, 0.6667, 0.1787], ["N", 0.8333, 0.1667, 0.1787], ["Ga", 0.0, 0.5, 0.2202], ["Ga", 0.1667, 0.8333, 0.2202], ["Ga", 0.0, 0.0, 0.2202], ["Ga", 0.1667, 0.3333, 0.2202], ["Ga", 0.3333, 0.6667, 0.2202], ["Ga", 0.3333, 0.1667, 0.2202], ["Ga", 0.5, 0.5, 0.2202], ["Ga", 0.6667, 0.8333, 0.2202], ["Ga", 0.5, 0.0, 0.2202], ["Ga", 0.6667, 0.3333, 0.2202], ["Ga", 0.8333, 0.6667, 0.2202], ["Ga", 0.8333, 0.1667, 0.2202], ["N", 0.1667, 0.6667, 0.2338], ["N", 0.3333, 1.0, 0.2338], ["N", 0.1667, 0.1667, 0.2338], ["N", 0.3333, 0.5, 0.2338], ["N", 0.5, 0.8333, 0.2338], ["N", 0.5, 0.3333, 0.2338], ["N", 0.6667, 0.6667, 0.2338], ["N", 0.8333, 1.0, 0.2338], ["N", 0.6667, 0.1667, 0.2338], ["N", 0.8333, 0.5, 0.2338], ["N", 0.0, 0.8333, 0.2338], ["N", 1.0, 0.3333, 0.2338], ["H", 0.3333, 1.0, 0.2554], ["H", 0.1667, 0.1667, 0.2554], ["H", 0.3333, 0.5, 0.2554], ["H", 0.5, 0.8333, 0.2554], ["H", 0.6667, 0.6667, 0.2554], ["H", 0.6667, 0.1667, 0.2554], ["H", 0.8333, 0.5, 0.2554], ["H", 0.0, 0.8333, 0.2554], ["H", 1.0, 0.3333, 0.2554], ["O", 0.5915, 0.9906, 0.8433], ["Y", 0.1332, 0.9001, 0.6754], ["O", 0.3775, 0.035, 0.86], ["N", 0.6742, 0.3271, 0.9589], ["N", 0.8072, 0.9981, 0.8813], ["Al", 0.499, 0.169, 0.9367], ["N", 0.15, 0.3864, 0.8726], ["Al", 0.792, 0.2762, 0.9403], ["N", 0.751, 0.5307, 0.7374], ["O", 0.9912, 0.9758, 0.9603], ["Al", 0.9846, 0.15, 0.647], ["O", 0.1243, 0.949, 0.8189], ["O", 0.6506, 0.1663, 0.9181], ["N", 0.6466, 0.0364, 0.6892], ["Al", 0.4559, 0.9416, 0.7036], ["Al", 0.1469, 0.2295, 0.7009], ["Y", 0.2447, 0.6329, 0.7387], ["N", 0.3564, 0.1614, 0.9593], ["O", 0.5136, 0.8284, 0.7933], ["Al", 0.11, 0.8079, 0.7969], ["O", 0.0737, 0.2088, 0.9205], ["N", 0.9347, 0.671, 0.7875], ["Y", 0.5181, 0.6344, 0.7999], ["Y", 0.0512, 0.1442, 0.8733], ["O", 0.0121, 0.1216, 0.8269], ["N", 0.1469, 0.3035, 0.6348], ["Al", 0.5535, 0.3971, 0.8856], ["Y", 0.773, 0.7762, 0.6618], ["Al", 0.1722, 0.1331, 0.8167], ["O", 0.651, 0.8559, 0.6368], ["Y", 0.6579, 0.2884, 0.7187], ["O", 0.4317, 0.2458, 0.9056], ["Y", 0.4097, 0.9156, 0.8173], ["O", 0.2591, 0.4868, 0.9313], ["Al", 0.7684, 0.6396, 0.7694], ["O", 0.3345, 0.6984, 0.6326], ["O", 0.3838, 0.9949, 0.917], ["N", 0.9811, 0.1957, 0.6837], ["Y", 0.5054, 0.6746, 0.9376], ["O", 0.8057, 0.6349, 0.6344], ["O", 0.026, 0.6039, 0.7312], ["O", 0.2132, 0.5374, 0.6979], ["O", 0.3144, 0.3679, 0.6836], ["O", 0.8222, 0.1416, 0.634], ["O", 0.0821, 0.4931, 0.7772], ["O", 0.687, 0.7673, 0.8316], ["Y", 0.0132, 0.4177, 0.6791], ["Y", 0.9913, 0.8122, 0.9341], ["Al", 0.9418, 0.532, 0.7656], ["O", 0.4228, 0.0704, 0.7189], ["Y", 0.5524, 0.545, 0.7275], ["N", 0.1886, 0.0929, 0.6962], ["Y", 0.7732, 0.9894, 0.8287], ["O", 0.9647, 0.9816, 0.6372], ["Al", 0.3177, 0.0692, 0.8916], ["O", 0.6051, 0.3462, 0.8552], ["O", 0.84, 0.1749, 0.9612], ["O", 0.6116, 0.1381, 0.7545], ["O", 0.3351, 0.5263, 0.8282], ["O", 0.9652, 0.4853, 0.6354], ["O", 0.9478, 0.3888, 0.9204], ["O", 0.6777, 0.7318, 0.76], ["Al", 0.1076, 0.3827, 0.9107], ["Al", 0.4493, 0.2019, 0.8387], ["O", 0.133, 0.9903, 0.8922], ["O", 0.0782, 0.7061, 0.9009], ["Y", 0.3853, 0.1062, 0.7637], ["O", 0.4844, 0.5076, 0.8796], ["N", 0.501, 0.0226, 0.635], ["O", 0.8092, 0.3769, 0.785], ["O", 0.2627, 0.8822, 0.777], ["Al", 0.5095, 0.1923, 0.6464], ["Y", 0.1253, 0.508, 0.827], ["Y", 0.583, 0.9951, 0.8869], ["O", 0.1412, 0.2834, 0.7371], ["Y", 0.0849, 0.8229, 0.8589], ["O", 0.7909, 0.7866, 0.9186], ["N", 0.5163, 0.4911, 0.957], ["O", 0.3766, 0.5168, 0.7589], ["Y", 0.8949, 0.5044, 0.888], ["N", 0.4309, 0.3059, 0.7362], ["O", 0.665, 0.3343, 0.6318], ["Al", 0.2975, 0.3284, 0.7557], ["O", 0.4473, 0.8192, 0.7302], ["O", 0.9218, 0.7566, 0.6914], ["O", 0.5189, 0.2577, 0.6805], ["Y", 0.3899, 0.6004, 0.6676], ["O", 0.8681, 0.2979, 0.7207], ["O", 0.8348, 0.6328, 0.9613], ["Al", 0.8223, 0.124, 0.705], ["O", 0.9289, 0.4582, 0.8465], ["Al", 0.3212, 0.4175, 0.8571], ["Y", 0.2743, 0.765, 0.9271], ["Y", 0.3054, 0.3044, 0.9367], ["O", 0.7778, 0.116, 0.7916], ["O", 0.1762, 0.7369, 0.8276], ["O", 0.4508, 0.4858, 0.6347], ["Y", 0.8465, 0.0062, 0.9325], ["O", 0.6666, 0.86, 0.9614], ["O", 0.8627, 0.6685, 0.8611], ["O", 0.841, 0.0525, 0.7368], ["Al", 0.674, 0.1997, 0.7885], ["N", 0.3011, 0.8404, 0.6824], ["O", 0.6987, 0.4832, 0.9087], ["Y", 0.7102, 0.7369, 0.8754], ["O", 0.8336, 0.4732, 0.6834], ["N", 0.5067, 0.1533, 0.8063], ["O", 0.6393, 0.5278, 0.795], ["Al", 0.6548, 0.0144, 0.6503], ["O", 0.4666, 0.7869, 0.9042], ["O", 0.5895, 0.6661, 0.6886], ["N", 0.2997, 0.237, 0.847], ["O", 0.3676, 0.7219, 0.9635], ["O", 0.247, 0.2021, 0.7834], ["O", 0.3564, 0.1934, 0.6333], ["Al", 0.6785, 0.4909, 0.9465], ["Y", 0.637, 0.9188, 0.755], ["Al", 0.3124, 0.3198, 0.6473], ["O", 0.1861, 0.8567, 0.6318], ["Al", 0.8118, 0.4854, 0.6462], ["O", 0.1512, 0.8002, 0.9603], ["Y", 0.9499, 0.2495, 0.7599], ["Al", 0.3336, 0.8502, 0.6452], ["Y", 0.7772, 0.5001, 0.8223], ["Al", 0.3713, 0.1901, 0.704], ["Al", 0.8893, 0.6075, 0.7107]]}, "structure_after_r2scan": {"lattice_angstrom": [[9.567, 5.524, 0.0], [-9.567, 5.524, 0.0], [0.0, 0.0, 47.181]], "sites_fractional": [["Ga", 0.9992, 0.5, 0.5962], ["Ga", 0.165, 0.8359, 0.5937], ["Ga", 0.9956, 0.9971, 0.5966], ["Ga", 0.1628, 0.3321, 0.5956], ["Ga", 0.3315, 0.6691, 0.5939], ["Ga", 0.3315, 0.1676, 0.5934], ["Ga", 0.4926, 0.5008, 0.596], ["Ga", 0.6621, 0.8393, 0.5964], ["Ga", 0.5003, 0.0064, 0.5941], ["Ga", 0.6662, 0.336, 0.5918], ["Ga", 0.828, 0.6649, 0.5947], ["Ga", 0.8319, 0.168, 0.5941], ["N", 0.1624, 0.6664, 0.5812], ["N", 0.3329, 0.0031, 0.58], ["N", 0.1622, 0.1617, 0.5811], ["N", 0.3284, 0.5011, 0.5808], ["N", 0.499, 0.8377, 0.5808], ["N", 0.4988, 0.3378, 0.5806], ["N", 0.6617, 0.6697, 0.583], ["N", 0.8315, 0.9997, 0.5814], ["N", 0.6679, 0.1699, 0.5801], ["N", 0.834, 0.5029, 0.5808], ["N", 0.9949, 0.8321, 0.5819], ["N", 0.9973, 0.3347, 0.5812], ["Ga", 0.1658, 0.666, 0.54], ["Ga", 0.3336, 0.0006, 0.5393], ["Ga", 0.1656, 0.1656, 0.54], ["Ga", 0.3324, 0.4999, 0.5399], ["Ga", 0.5003, 0.834, 0.5398], ["Ga", 0.4994, 0.3343, 0.5395], ["Ga", 0.6654, 0.6672, 0.5407], ["Ga", 0.8332, 0.9996, 0.5402], ["Ga", 0.667, 0.1665, 0.5392], ["Ga", 0.8345, 0.5009, 0.5396], ["Ga", 0.9993, 0.8338, 0.5402], ["Ga", 1.0, 0.3339, 0.5401], ["N", 0.0, 0.5, 0.5261], ["N", 0.1667, 0.8333, 0.5261], ["N", 0.0, 0.0, 0.5261], ["N", 0.1667, 0.3333, 0.5261], ["N", 0.3333, 0.6667, 0.5261], ["N", 0.3333, 0.1667, 0.5261], ["N", 0.5, 0.5, 0.5261], ["N", 0.6667, 0.8333, 0.5261], ["N", 0.5, 0.0, 0.5261], ["N", 0.6667, 0.3333, 0.5261], ["N", 0.8333, 0.6667, 0.5261], ["N", 0.8333, 0.1667, 0.5261], ["Ga", 0.0, 0.5, 0.4846], ["Ga", 0.1667, 0.8333, 0.4846], ["Ga", 0.0, 0.0, 0.4846], ["Ga", 0.1667, 0.3333, 0.4846], ["Ga", 0.3333, 0.6667, 0.4846], ["Ga", 0.3333, 0.1667, 0.4846], ["Ga", 0.5, 0.5, 0.4846], ["Ga", 0.6667, 0.8333, 0.4846], ["Ga", 0.5, 0.0, 0.4846], ["Ga", 0.6667, 0.3333, 0.4846], ["Ga", 0.8333, 0.6667, 0.4846], ["Ga", 0.8333, 0.1667, 0.4846], ["N", 0.1667, 0.6667, 0.471], ["N", 0.3333, 1.0, 0.471], ["N", 0.1667, 0.1667, 0.471], ["N", 0.3333, 0.5, 0.471], ["N", 0.5, 0.8333, 0.471], ["N", 0.5, 0.3333, 0.471], ["N", 0.6667, 0.6667, 0.471], ["N", 0.8333, 1.0, 0.471], ["N", 0.6667, 0.1667, 0.471], ["N", 0.8333, 0.5, 0.471], ["N", 0.0, 0.8333, 0.471], ["N", 1.0, 0.3333, 0.471], ["Ga", 0.1667, 0.6667, 0.4295], ["Ga", 0.3333, 1.0, 0.4295], ["Ga", 0.1667, 0.1667, 0.4295], ["Ga", 0.3333, 0.5, 0.4295], ["Ga", 0.5, 0.8333, 0.4295], ["Ga", 0.5, 0.3333, 0.4295], ["Ga", 0.6667, 0.6667, 0.4295], ["Ga", 0.8333, 1.0, 0.4295], ["Ga", 0.6667, 0.1667, 0.4295], ["Ga", 0.8333, 0.5, 0.4295], ["Ga", 0.0, 0.8333, 0.4295], ["Ga", 1.0, 0.3333, 0.4295], ["N", 0.0, 0.5, 0.416], ["N", 0.1667, 0.8333, 0.416], ["N", 0.0, 0.0, 0.416], ["N", 0.1667, 0.3333, 0.416], ["N", 0.3333, 0.6667, 0.416], ["N", 0.3333, 0.1667, 0.416], ["N", 0.5, 0.5, 0.416], ["N", 0.6667, 0.8333, 0.416], ["N", 0.5, 0.0, 0.416], ["N", 0.6667, 0.3333, 0.416], ["N", 0.8333, 0.6667, 0.416], ["N", 0.8333, 0.1667, 0.416], ["Ga", 0.0, 0.5, 0.3745], ["Ga", 0.1667, 0.8333, 0.3745], ["Ga", 0.0, 0.0, 0.3745], ["Ga", 0.1667, 0.3333, 0.3745], ["Ga", 0.3333, 0.6667, 0.3745], ["Ga", 0.3333, 0.1667, 0.3745], ["Ga", 0.5, 0.5, 0.3745], ["Ga", 0.6667, 0.8333, 0.3745], ["Ga", 0.5, 0.0, 0.3745], ["Ga", 0.6667, 0.3333, 0.3745], ["Ga", 0.8333, 0.6667, 0.3745], ["Ga", 0.8333, 0.1667, 0.3745], ["N", 0.1667, 0.6667, 0.3609], ["N", 0.3333, 1.0, 0.3609], ["N", 0.1667, 0.1667, 0.3609], ["N", 0.3333, 0.5, 0.3609], ["N", 0.5, 0.8333, 0.3609], ["N", 0.5, 0.3333, 0.3609], ["N", 0.6667, 0.6667, 0.3609], ["N", 0.8333, 1.0, 0.3609], ["N", 0.6667, 0.1667, 0.3609], ["N", 0.8333, 0.5, 0.3609], ["N", 0.0, 0.8333, 0.3609], ["N", 1.0, 0.3333, 0.3609], ["H", 0.3333, 1.0, 0.3393], ["H", 0.1667, 0.1667, 0.3393], ["H", 0.3333, 0.5, 0.3393], ["H", 0.5, 0.8333, 0.3393], ["H", 0.6667, 0.6667, 0.3393], ["H", 0.6667, 0.1667, 0.3393], ["H", 0.8333, 0.5, 0.3393], ["H", 0.0, 0.8333, 0.3393], ["H", 1.0, 0.3333, 0.3393], ["Ga", 0.0006, 0.5017, 0.0067], ["Ga", 0.1672, 0.8307, 0.998], ["Ga", 0.0011, 0.9961, 0.9983], ["Ga", 0.1701, 0.3339, 0.0066], ["Ga", 0.3379, 0.6713, 0.9994], ["Ga", 0.3432, 0.1651, 0.997], ["Ga", 0.5067, 0.4958, 0.9964], ["Ga", 0.6709, 0.8349, 0.9982], ["Ga", 0.4995, 0.995, 0.0065], ["Ga", 0.6643, 0.3285, 0.9981], ["Ga", 0.8356, 0.6654, 0.9993], ["Ga", 0.8315, 0.1607, 0.9991], ["N", 0.1695, 0.6656, 0.014], ["N", 0.3316, 0.994, 0.0139], ["N", 0.1701, 0.1654, 0.0123], ["N", 0.3385, 0.5023, 0.0123], ["N", 0.5049, 0.832, 0.0151], ["N", 0.5033, 0.3325, 0.014], ["N", 0.6689, 0.6667, 0.0127], ["N", 0.8377, 0.0007, 0.0134], ["N", 0.6678, 0.1641, 0.0137], ["N", 0.8321, 0.4962, 0.0142], ["N", 0.0024, 0.8312, 0.0133], ["N", 0.9999, 0.3318, 0.0134], ["Ga", 0.1688, 0.6689, 0.0555], ["Ga", 0.3316, 0.9995, 0.0552], ["Ga", 0.1671, 0.1638, 0.0547], ["Ga", 0.3372, 0.5025, 0.0548], ["Ga", 0.5018, 0.8326, 0.0559], ["Ga", 0.5003, 0.3337, 0.0543], ["Ga", 0.6667, 0.6667, 0.0539], ["Ga", 0.8335, 0.999, 0.0543], ["Ga", 0.6676, 0.1681, 0.0553], ["Ga", 0.8308, 0.4998, 0.0555], ["Ga", 0.9998, 0.8326, 0.0543], ["Ga", 0.9986, 0.3318, 0.0562], ["N", 0.0, 0.5, 0.0686], ["N", 0.1667, 0.8333, 0.0686], ["N", 0.0, 0.0, 0.0686], ["N", 0.1667, 0.3333, 0.0686], ["N", 0.3333, 0.6667, 0.0686], ["N", 0.3333, 0.1667, 0.0686], ["N", 0.5, 0.5, 0.0686], ["N", 0.6667, 0.8333, 0.0686], ["N", 0.5, 0.0, 0.0686], ["N", 0.6667, 0.3333, 0.0686], ["N", 0.8333, 0.6667, 0.0686], ["N", 0.8333, 0.1667, 0.0686], ["Ga", 0.0, 0.5, 0.1101], ["Ga", 0.1667, 0.8333, 0.1101], ["Ga", 0.0, 0.0, 0.1101], ["Ga", 0.1667, 0.3333, 0.1101], ["Ga", 0.3333, 0.6667, 0.1101], ["Ga", 0.3333, 0.1667, 0.1101], ["Ga", 0.5, 0.5, 0.1101], ["Ga", 0.6667, 0.8333, 0.1101], ["Ga", 0.5, 0.0, 0.1101], ["Ga", 0.6667, 0.3333, 0.1101], ["Ga", 0.8333, 0.6667, 0.1101], ["Ga", 0.8333, 0.1667, 0.1101], ["N", 0.1667, 0.6667, 0.1237], ["N", 0.3333, 1.0, 0.1237], ["N", 0.1667, 0.1667, 0.1237], ["N", 0.3333, 0.5, 0.1237], ["N", 0.5, 0.8333, 0.1237], ["N", 0.5, 0.3333, 0.1237], ["N", 0.6667, 0.6667, 0.1237], ["N", 0.8333, 1.0, 0.1237], ["N", 0.6667, 0.1667, 0.1237], ["N", 0.8333, 0.5, 0.1237], ["N", 0.0, 0.8333, 0.1237], ["N", 1.0, 0.3333, 0.1237], ["Ga", 0.1667, 0.6667, 0.1651], ["Ga", 0.3333, 1.0, 0.1651], ["Ga", 0.1667, 0.1667, 0.1651], ["Ga", 0.3333, 0.5, 0.1651], ["Ga", 0.5, 0.8333, 0.1651], ["Ga", 0.5, 0.3333, 0.1651], ["Ga", 0.6667, 0.6667, 0.1651], ["Ga", 0.8333, 1.0, 0.1651], ["Ga", 0.6667, 0.1667, 0.1651], ["Ga", 0.8333, 0.5, 0.1651], ["Ga", 0.0, 0.8333, 0.1651], ["Ga", 1.0, 0.3333, 0.1651], ["N", 0.0, 0.5, 0.1787], ["N", 0.1667, 0.8333, 0.1787], ["N", 0.0, 0.0, 0.1787], ["N", 0.1667, 0.3333, 0.1787], ["N", 0.3333, 0.6667, 0.1787], ["N", 0.3333, 0.1667, 0.1787], ["N", 0.5, 0.5, 0.1787], ["N", 0.6667, 0.8333, 0.1787], ["N", 0.5, 0.0, 0.1787], ["N", 0.6667, 0.3333, 0.1787], ["N", 0.8333, 0.6667, 0.1787], ["N", 0.8333, 0.1667, 0.1787], ["Ga", 0.0, 0.5, 0.2202], ["Ga", 0.1667, 0.8333, 0.2202], ["Ga", 0.0, 0.0, 0.2202], ["Ga", 0.1667, 0.3333, 0.2202], ["Ga", 0.3333, 0.6667, 0.2202], ["Ga", 0.3333, 0.1667, 0.2202], ["Ga", 0.5, 0.5, 0.2202], ["Ga", 0.6667, 0.8333, 0.2202], ["Ga", 0.5, 0.0, 0.2202], ["Ga", 0.6667, 0.3333, 0.2202], ["Ga", 0.8333, 0.6667, 0.2202], ["Ga", 0.8333, 0.1667, 0.2202], ["N", 0.1667, 0.6667, 0.2338], ["N", 0.3333, 1.0, 0.2338], ["N", 0.1667, 0.1667, 0.2338], ["N", 0.3333, 0.5, 0.2338], ["N", 0.5, 0.8333, 0.2338], ["N", 0.5, 0.3333, 0.2338], ["N", 0.6667, 0.6667, 0.2338], ["N", 0.8333, 1.0, 0.2338], ["N", 0.6667, 0.1667, 0.2338], ["N", 0.8333, 0.5, 0.2338], ["N", 0.0, 0.8333, 0.2338], ["N", 1.0, 0.3333, 0.2338], ["H", 0.3333, 1.0, 0.2554], ["H", 0.1667, 0.1667, 0.2554], ["H", 0.3333, 0.5, 0.2554], ["H", 0.5, 0.8333, 0.2554], ["H", 0.6667, 0.6667, 0.2554], ["H", 0.6667, 0.1667, 0.2554], ["H", 0.8333, 0.5, 0.2554], ["H", 0.0, 0.8333, 0.2554], ["H", 1.0, 0.3333, 0.2554], ["O", 0.5939, 0.9888, 0.843], ["Y", 0.1407, 0.9025, 0.6757], ["O", 0.3836, 0.0403, 0.8597], ["N", 0.6755, 0.3286, 0.9585], ["N", 0.8088, 0.0021, 0.8811], ["Al", 0.5025, 0.1725, 0.9359], ["N", 0.1541, 0.3883, 0.8735], ["Al", 0.7933, 0.2779, 0.9399], ["N", 0.7555, 0.535, 0.7374], ["O", 0.9911, 0.9765, 0.9602], ["Al", 0.9891, 0.1521, 0.6471], ["O", 0.1268, 0.9531, 0.8193], ["O", 0.6538, 0.1732, 0.917], ["N", 0.6531, 0.0401, 0.6891], ["Al", 0.4629, 0.9453, 0.7039], ["Al", 0.1535, 0.2344, 0.7007], ["Y", 0.252, 0.6366, 0.7391], ["N", 0.3585, 0.1579, 0.959], ["O", 0.5096, 0.8268, 0.7928], ["Al", 0.1129, 0.8124, 0.7971], ["O", 0.0718, 0.2074, 0.9209], ["N", 0.9385, 0.6745, 0.7873], ["Y", 0.5204, 0.6368, 0.7998], ["Y", 0.0532, 0.1473, 0.8734], ["O", 0.018, 0.1291, 0.8271], ["N", 0.1508, 0.3024, 0.6343], ["Al", 0.5548, 0.4, 0.8858], ["Y", 0.7795, 0.7801, 0.6624], ["Al", 0.1776, 0.1382, 0.8172], ["O", 0.6554, 0.8581, 0.6366], ["Y", 0.6639, 0.2934, 0.7195], ["O", 0.4333, 0.2485, 0.9057], ["Y", 0.4118, 0.9186, 0.8171], ["O", 0.2581, 0.4812, 0.9327], ["Al", 0.7727, 0.6432, 0.7694], ["O", 0.3398, 0.7014, 0.6324], ["O", 0.3865, 0.999, 0.9163], ["N", 0.986, 0.1984, 0.6838], ["Y", 0.4963, 0.6682, 0.9365], ["O", 0.8086, 0.6364, 0.6343], ["O", 0.0311, 0.606, 0.7311], ["O", 0.219, 0.5423, 0.6981], ["O", 0.3187, 0.3746, 0.6834], ["O", 0.8269, 0.1439, 0.6337], ["O", 0.0884, 0.4993, 0.7775], ["O", 0.6911, 0.772, 0.8313], ["Y", 0.0173, 0.4214, 0.6802], ["Y", 0.9948, 0.8153, 0.9335], ["Al", 0.9484, 0.5365, 0.7656], ["O", 0.4275, 0.0729, 0.7191], ["Y", 0.5562, 0.548, 0.7277], ["N", 0.197, 0.0998, 0.694], ["Y", 0.7791, 0.9944, 0.829], ["O", 0.9673, 0.9832, 0.6368], ["Al", 0.3205, 0.0734, 0.8909], ["O", 0.61, 0.3506, 0.8557], ["O", 0.8358, 0.1723, 0.9608], ["O", 0.6152, 0.1387, 0.7546], ["O", 0.3378, 0.5286, 0.8284], ["O", 0.9688, 0.4881, 0.6353], ["O", 0.9496, 0.3914, 0.9205], ["O", 0.6823, 0.7356, 0.7601], ["Al", 0.1076, 0.3825, 0.9114], ["Al", 0.4556, 0.2074, 0.8387], ["O", 0.136, 0.9933, 0.8917], ["O", 0.0796, 0.7074, 0.9005], ["Y", 0.3903, 0.1106, 0.7639], ["O", 0.4871, 0.5119, 0.8798], ["N", 0.5066, 0.0255, 0.6346], ["O", 0.815, 0.3795, 0.7843], ["O", 0.2655, 0.8872, 0.7772], ["Al", 0.515, 0.1949, 0.6469], ["Y", 0.1306, 0.5135, 0.8267], ["Y", 0.5848, 0.9981, 0.8862], ["O", 0.1464, 0.2857, 0.737], ["Y", 0.0836, 0.8226, 0.8588], ["O", 0.8027, 0.7924, 0.9167], ["N", 0.5158, 0.4892, 0.9567], ["O", 0.3798, 0.5198, 0.7588], ["Y", 0.8943, 0.5051, 0.8875], ["N", 0.4349, 0.3089, 0.736], ["O", 0.6702, 0.3367, 0.6317], ["Al", 0.3022, 0.3316, 0.7559], ["O", 0.4545, 0.8218, 0.7299], ["O", 0.9278, 0.7583, 0.6911], ["O", 0.5255, 0.262, 0.6807], ["Y", 0.3947, 0.6037, 0.668], ["O", 0.8735, 0.3007, 0.721], ["O", 0.8355, 0.6357, 0.961], ["Al", 0.828, 0.1276, 0.7054], ["O", 0.9343, 0.4634, 0.8464], ["Al", 0.3235, 0.42, 0.8574], ["Y", 0.2759, 0.7714, 0.9265], ["Y", 0.302, 0.2988, 0.9366], ["O", 0.7809, 0.117, 0.7917], ["O", 0.1785, 0.7408, 0.8276], ["O", 0.4527, 0.4871, 0.6343], ["Y", 0.8455, 0.0048, 0.9314], ["O", 0.6642, 0.8531, 0.9603], ["O", 0.8613, 0.667, 0.8606], ["O", 0.8462, 0.0566, 0.7372], ["Al", 0.6796, 0.2022, 0.7884], ["N", 0.3098, 0.8458, 0.6822], ["O", 0.6994, 0.4857, 0.9089], ["Y", 0.709, 0.7376, 0.8748], ["O", 0.8378, 0.4761, 0.6836], ["N", 0.5141, 0.1598, 0.8063], ["O", 0.6435, 0.5312, 0.7948], ["Al", 0.6602, 0.0171, 0.6504], ["O", 0.4667, 0.7896, 0.9041], ["O", 0.5954, 0.6662, 0.6882], ["N", 0.3063, 0.2427, 0.847], ["O", 0.3667, 0.7237, 0.9629], ["O", 0.2506, 0.206, 0.7838], ["O", 0.3636, 0.1973, 0.6329], ["Al", 0.68, 0.4931, 0.9464], ["Y", 0.6418, 0.922, 0.7555], ["Al", 0.3163, 0.321, 0.6477], ["O", 0.1917, 0.8584, 0.6317], ["Al", 0.8159, 0.488, 0.6467], ["O", 0.1509, 0.7998, 0.9603], ["Y", 0.9561, 0.2518, 0.7603], ["Al", 0.34, 0.8534, 0.6453], ["Y", 0.7798, 0.4999, 0.8219], ["Al", 0.3772, 0.1924, 0.7041], ["Al", 0.8942, 0.6106, 0.711]]}, "definitions": "The barrier for holes is the channel's valence edge less the insulator's, and that for electrons is the insulator's conduction edge less the channel's. By our own rule, the glass's valence edge passes over one filled level for every 20 anions, which in oxides usually puts it 0.2 to 0.7 eV under the highest, and with nitrogen can put it further. Its conduction edge passes over up to as many empty levels that are spread over fewer than ten atoms.", "run_times": ["r²SCAN and HSE06 on the channel's crystal (4 atoms): 11 s on 16 vCPUs (Intel Xeon).", "melt, quench and vibrations of the glass with PET-MAD, 6 runs (109 atoms): 2,263 to 2,664 s each on 4 vCPUs (AMD EPYC).", "r²SCAN relaxation of the glass in the DFT code, 6 runs (109 atoms): 154 to 628 s each on 16 vCPUs (AMD EPYC, Intel Xeon).", "levels of the glass in the DFT code, once with HSE06 and twice with dielectric-dependent PBE0, 6 runs (109 atoms): 159 to 283 s each on 16 vCPUs (AMD EPYC).", "melt and quench of the insulator on the channel with PET-MAD, 10 runs (294 atoms): 724 to 4,471 s each on 16 vCPUs (AMD EPYC, Intel Xeon).", "r²SCAN relaxation of the stack in the DFT code, 10 runs (384 atoms): 407 to 1,516 s each on 16 vCPUs (AMD EPYC, Intel Xeon)."]}